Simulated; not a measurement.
{"formula": "MgGa2Ge", "space_group": "P4/mmm", "property": "orbital make-up of the electronic states", "method": {"name": "r²SCAN, with Löwdin's projections of the states", "program": "our DFT code", "known_error": "In our tests on 61 crystals, our DFT code and VASP agreed within 0.05 eV on a centre and 1 point on a share nine times in ten, but another choice of orbitals often changes a share by 10 to 60% of itself, and typically moves a centre by 0.1 eV, or by 0.3 for an early metal's d and 0.7 for a metal's p."}, "notes": ["Our DFT code projects the states on free atoms' orbitals, made orthogonal by Löwdin's method, and our own script averages over energy, so counts and shares are approximate.", "A shell's centre is the mean energy of the middle 80% of its filled states, over all its element's atoms, and its marks are the means around their 10% and 90% points. Its count includes its share of the bonds, so a formally empty shell has one too.", "Energies are from the Fermi level, and states are counted down to −17 eV. A shell may have gaps between its marks, so its centre is a mean and needn't be a level. Weight in a distant band can pull a mark far out, and the centre too.", "Densities of states are of both spins, and are converged to about 5%, except beside narrow peaks and in dips. Those at the Fermi level are averaged over about 0.1 eV, so beside a steep edge they take in its tail.", "The rest of the states lies in shells that aren't named, such as most elements' outer s, or in no orbital, as between the atoms. Most metals' empty p shells aren't projected on, so their neighbours' counts and shares take in part of that weight."], "values": {"filled_shells": {"Ga 4s": {"electrons_per_atom": 1.3, "centre_eV": -5.66, "lower_mark_eV": -10.1, "upper_mark_eV": -1.1}, "Ga 4p": {"electrons_per_atom": 2.1, "centre_eV": -4.25, "lower_mark_eV": -9.7, "upper_mark_eV": -0.8}, "Ge 4s": {"electrons_per_atom": 1.6, "centre_eV": -7.83, "lower_mark_eV": -11.0, "upper_mark_eV": -2.2}, "Ge 4p": {"electrons_per_atom": 2.9, "centre_eV": -3.39, "lower_mark_eV": -7.7, "upper_mark_eV": -0.6}}, "states_at_the_fermi_level_per_eV_per_atom": 0.37, "mean_states_per_eV_per_atom_in_ranges_from_the_fermi_level": {"−1.5 to 0 eV": 0.35, "−0.3 to 0 eV": 0.36, "0 to 0.3 eV": 0.37, "0 to 1.5 eV": 0.37}, "shares_at_the_fermi_level_percent": {"Ga 4p": 35, "Ge 4p": 30, "Ga 4s": 19, "Ge 4s": 5, "the rest": 11}, "states_at_the_fermi_level_per_eV_per_atom_of_its_element": {"Ga 4s": 0.14, "Ga 4p": 0.26, "Ge 4s": 0.074, "Ge 4p": 0.45}}, "structure": {"cell": {"a": 4.043, "c": 4.42}, "sites": [["Mg", "1a", 0, 0, 0], ["Ga", "2e", 0, 0.5, 0.5], ["Ge", "1c", 0.5, 0.5, 0]], "relaxed_in": "r²SCAN", "starting_structure": "a calculated one from the Alexandria database"}, "ground_state": {"method": "r²SCAN", "program": "our DFT code", "energy_above_hull_meV_per_atom": 171, "magnetic_order": "none"}, "notes_on_the_results": {"notes": ["Within 1.5 eV of the Fermi level the density of states, per eV and atom and averaged over about 0.1 eV, is highest (0.42) at +1.10 eV. Within 1.5 eV of the Fermi level it is lowest (0.32) at +0.45 eV."]}, "run_times": {"this_property": ["Our DFT code, r²SCAN single point with density of states (4 atoms, 648 k-points, 3,840-point k-mesh for the density of states): 28 s on 4 vCPUs (Intel Xeon)."]}}